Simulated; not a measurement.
{"formula": "Na2AuAs", "space_group": "Cmcm", "property": "Seebeck coefficient against doping and temperature", "of": {"carriers": "electrons"}, "method": {"name": "Boltzmann equation at a constant relaxation time, on r²SCAN's bands with spin–orbit coupling", "program": "Our DFT code and BoltzTraP2 26.3.1", "known_error": "In our tests on 18 doped crystals with gaps under 1 eV in r²SCAN, it missed 76 measured coefficients by 24 μV/K in the median, and nine in ten by under 100."}, "notes": ["BoltzTraP2 interpolated the bands from 547 k-points that symmetry leaves distinct, and misses further points near the edges by about 1 meV.", "The undoped values hang on the gap, and the coefficient above all on the assumption that electrons and holes have the same relaxation time. At 300 K they hold only for a perfect crystal, since a real one's defects can outnumber so few carriers.", "Each mass is that of one parabolic band with as many electrons and the same conductivity or Seebeck coefficient. Those are of the electrons alone, and count the undoped crystal's own among them.", "The values without an axis are for grains of all orientations side by side.", "While one sign of carrier conducts, the coefficient depends on how the relaxation time changes with energy, and not on its length. The second set of values has scattering in proportion to the density of states, which in doped crystals missed measurements by more, nearly always falling short, and sometimes had the wrong sign.", "The highest power factor is sought among the dopings of 10¹⁷ to 10²¹ per cm³ that give the coefficient the carriers' own sign, and leave the Fermi level within 0.5 eV of the gap.", "Doping only moves the Fermi level in the static crystal's bands, which is crude at 10²¹ per cm³. Phonon drag and polarons are left out, and whether the crystal can be so doped or so heated isn't calculated.", "The remaining notes are on the crystal's structure and ground state.", "With spin–orbit coupling a gap in r²SCAN is usually too narrow, so it needn't be nearer the real one than the gap without."], "caution": "Some of these results are doubtful; see the notes after them.", "structure": {"cell": {"a": 8.792, "b": 7.092, "c": 5.755}, "sites": [["Na", "8g", 0.1792, 0.3464, 0.25], ["Au", "4a", 0, 0, 0], ["As", "4c", 0, 0.71, 0.25]], "relaxed_in": "r²SCAN", "starting_structure": "a calculated one from the Materials Project"}, "values": {"net_doping_per_cm3": [1e+18, 1e+19, 1e+20, 1e+21], "seebeck_coefficient_microvolt_per_K": {"300 K": [-384, -200, -68, null], "600 K": [-302, -289, -126, null], "900 K": [-127, -244, -173, null]}, "seebeck_coefficient_with_scattering_by_density_of_states_microvolt_per_K": {"300 K": [-308, -137, -34, null], "600 K": [-363, -223, -71, null], "900 K": [-261, -243, -105, null]}, "seebeck_coefficient_by_axis_microvolt_per_K": {"a": {"300 K": [-380, -196, -58, null], "600 K": [-399, -278, -106, null], "900 K": [-255, -274, -140, null]}, "b": {"300 K": [-386, -204, -73, null], "600 K": [-336, -298, -134, null], "900 K": [-161, -264, -181, null]}, "c": {"300 K": [-384, -201, -68, null], "600 K": [-285, -290, -128, null], "900 K": [-109, -237, -176, null]}}, "conductivity_over_relaxation_time_1e18_per_ohm_m_s": {"300 K": [0.14, 1.4, 13, null], "600 K": [0.22, 1.3, 12, null], "900 K": [1.2, 1.8, 12, null]}, "conductivity_over_relaxation_time_by_axis_1e18_per_ohm_m_s": {"a": {"300 K": [0.055, 0.55, 4.6, null], "600 K": [0.072, 0.49, 4.1, null], "900 K": [0.32, 0.55, 3.6, null]}, "b": {"300 K": [0.035, 0.35, 3.5, null], "600 K": [0.055, 0.35, 3.4, null], "900 K": [0.31, 0.48, 3.3, null]}, "c": {"300 K": [0.33, 3.3, 31, null], "600 K": [0.52, 3.2, 30, null], "900 K": [2.9, 4.3, 28, null]}}, "undoped_seebeck_coefficient_microvolt_per_K": {"300 K": -118, "600 K": -102, "900 K": -103}, "undoped_seebeck_coefficient_with_scattering_by_density_of_states_microvolt_per_K": {"300 K": -675, "600 K": -363, "900 K": -260}, "undoped_seebeck_coefficient_by_axis_microvolt_per_K": {"a": {"300 K": -641, "600 K": -352, "900 K": -247}, "b": {"300 K": -223, "600 K": -163, "900 K": -138}, "c": {"300 K": -51, "600 K": -69, "900 K": -84}}, "undoped_conductivity_over_relaxation_time_1e18_per_ohm_m_s": {"300 K": 0.00073, "600 K": 0.16, "900 K": 1.1}, "undoped_conductivity_over_relaxation_time_by_axis_1e18_per_ohm_m_s": {"a": {"300 K": 0.0002, "600 K": 0.043, "900 K": 0.3}, "b": {"300 K": 0.00017, "600 K": 0.038, "900 K": 0.3}, "c": {"300 K": 0.0018, "600 K": 0.39, "900 K": 2.8}}, "undoped_carriers_of_each_sign_per_cm3": {"300 K": 3100000000000000.0, "600 K": 7.5e+17, "900 K": 6.3e+18}, "fermi_level_above_the_conduction_band_bottom_eV": {"300 K": [-0.04, 0.03, 0.17, null], "600 K": [-0.13, -0.02, 0.15, null], "900 K": [-0.13, -0.08, 0.12, null]}, "conductivity_mass_in_electron_masses": {"300 K": [0.2, 0.2, 0.22, null], "600 K": [0.21, 0.21, 0.23, null], "900 K": [0.23, 0.23, 0.24, null]}, "seebeck_mass_in_electron_masses": {"300 K": [0.43, 0.45, 0.5, null], "600 K": [0.48, 0.48, 0.52, null], "900 K": [0.52, 0.52, 0.55, null]}, "highest_power_factor_over_relaxation_time_1e10_W_per_m_K2_s": {"300 K": 6.7, "600 K": 20, "900 K": 38}, "doping_at_that_power_factor_per_cm3": {"300 K": 3e+19, "600 K": 1e+20, "900 K": 3e+20}, "seebeck_coefficient_at_that_power_factor_microvolt_per_K": {"300 K": -122, "600 K": -124, "900 K": -109}, "gap_of_these_bands_eV": 0.44}, "ground_state": {"method": "r²SCAN", "program": "our DFT code", "energy_above_hull_meV_per_atom": 0, "magnetic_order": "none"}, "repeats": [{"of": "Boltzmann transport at a constant relaxation time", "report": ["Where the record gives no value, any figure that this repeat has for it isn't a value either.", "It rests on VASP's bands in r²SCAN, with spin–orbit coupling. Only the bands were repeated. Any amount by which they were moved apart is set by the first code's gaps, and is unchecked. The interpolation, the sums and what is assumed of the scattering are the same for both codes.", "The bands then have a gap of 0.56 eV.", "At the same dopings, the Seebeck coefficients in μV/K are −392, −207, −70 and none at 300 K; −448, −299, −130 and none at 600 K; −199, −314, −178 and −66 at 900 K.", "Undoped, the coefficient is −243 at 300 K; −174 at 600 K; −152 at 900 K.", "The doped conductivities over the relaxation time, in 10¹⁸/(Ω m s), are 0.13, 1.3, 12 and none at 300 K; 0.14, 1.3, 12 and none at 600 K; 0.59, 1.3, 11 and 78 at 900 K."], "run_times": {"this_calculation": ["BoltzTraP2, band interpolation and Boltzmann transport (8 atoms, 6 bands, 544 irreducible k-points): 16 s on 4 vCPUs (AMD EPYC).", "BoltzTraP2, band interpolation and search for valleys (8 atoms, 6 bands, 544 irreducible k-points): 14 s on 4 vCPUs (AMD EPYC)."]}}], "notes_on_the_results": {"notes": ["The undoped crystal's own electrons and holes change the coefficient by 10 μV/K or more up to 10¹⁸ per cm³ at 600 K and up to 10¹⁹ at 900 K, and the second set's often at heavier doping and lower temperature too. Those values hang on the gap, and on giving electrons and holes the same relaxation time. r²SCAN usually makes a gap too narrow. HSE06 gives these bands a gap of 0.69 eV.", "The bands have a gap of 0.44 eV, against a gap of 0.58 eV without spin–orbit coupling.", "Within 0.3 eV of their bottom, the conduction bands have minima at Γ (one valley) and at the zone-boundary point k = (1, 0, 0) (one valley, 0.04 eV higher). Here k is in the reciprocal axes of the conventional cell. Valleys with a barrier of under 15 meV between them count as one.", "A null Seebeck coefficient at one doping is where the Fermi level would lie over 0.5 eV beyond the gap, which wasn't calculated.", "The remaining notes are on the crystal's structure and ground state.", "At its size, the gap in r²SCAN is typically 20 to 40% too narrow, by our tests, and can be under half the real one."]}, "run_times": {"this_property": ["Our DFT code, r²SCAN+SOC single point with band energies, 4 runs (8 atoms, 96 k-points): from 12 s (bands at 48 k-points) to 43 s (bands at 198 k-points) on 16 vCPUs (Intel Xeon), summing to 96 s.", "BoltzTraP2, band interpolation and Boltzmann transport (8 atoms, 6 bands, 547 irreducible k-points): 17 s on 4 vCPUs (Intel Xeon).", "BoltzTraP2, band interpolation and search for valleys (8 atoms, 6 bands, 547 irreducible k-points): 15 s on 4 vCPUs (Intel Xeon).", "Together these used 28 vCPU-minutes."]}}